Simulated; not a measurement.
{"formula": "TiCoAl", "space_group": "Pnma", "property": "electric field gradients and quadrupole couplings", "method": {"name": "r²SCAN", "program": "dft", "known_error": "In our tests on 74 crystals, 83 quadrupole couplings of various elements lay typically 10% from the measured ones, and within 25% four times in five, though small ones can be far off."}, "notes": ["The gradients are for atoms at rest. Vzz is the tensor's principal value of largest size. A coupling is the size of eQVzz/h, for the isotope's tabulated quadrupole moment Q (Stone, IAEA, INDC(NDS)-0833, 2021).", "The remaining notes are on the crystal's structure and ground state.", "r²SCAN puts the magnetic metals Cr, Fe and Co too low in energy beside many of their compounds, so one that has been made can seem unstable, most of all where that element is among its competing phases."], "caution": "Some of these results are doubtful; see the notes after them.", "values": {"sites": {"Ti": {"Vzz_1e21_V_per_m2": 2.26, "asymmetry": 0.54, "isotope": "49Ti", "quadrupole_coupling_size_MHz": 13.5, "highest_NQR_line_MHz": 2.81}, "Co": {"Vzz_1e21_V_per_m2": 6.21, "asymmetry": 0.78, "isotope": "59Co", "quadrupole_coupling_size_MHz": 63.1, "highest_NQR_line_MHz": 12.6}, "Al": {"Vzz_1e21_V_per_m2": 1.61, "asymmetry": 0.81, "Vzz_axis": "at 55° to its shortest bond (to Co)", "isotope": "27Al", "quadrupole_coupling_size_MHz": 5.71, "highest_NQR_line_MHz": 1.56}}}, "structure": {"cell": {"a": 5.737, "b": 4.069, "c": 7.056}, "sites": [["Ti", "4c", 0.026, 0.25, 0.178], ["Co", "4c", 0.2271, 0.25, 0.8965], ["Al", "4c", 0.1467, 0.25, 0.5639]], "relaxed_in": "r²SCAN", "starting_structure": "a calculated one from the Open Quantum Materials Database"}, "ground_state": {"method": "r²SCAN", "program": "dft", "energy_above_hull_meV_per_atom": 132, "magnetic_order": "none"}, "notes_on_the_results": {"notes": ["By Löwdin's projections, Al's p orbital along the axis of Vzz holds 0.81 electrons, and the two across it 0.91 each on average. These counts move charge from anions to cations, so they compare only between sites with like neighbours, and to about 0.03 electron. In our tests an imbalance of under 0.2 electron followed the gradient poorly.", "At Ti and Co, a coarser mesh of k-points may change the gradient by up to a quarter, or by 0.04 × 10²¹ V/m² where it is small.", "Where the asymmetry is near 1, Vzz's sign and axis say little.", "The remaining notes are on the crystal's structure and ground state.", "Another structure of this formula, one from OQMD in space group P-62m, lies 45 meV per atom below the crystal."]}, "run_times": {"this_property": ["r²SCAN single point with electric field gradients (12 atoms, 1,176 k-points): 19 s on 16 vCPUs (Intel Xeon).", "r²SCAN single point with electric field gradients (12 atoms, 540 k-points): 44 s on 4 vCPUs (Intel Xeon).", "r²SCAN single point (12 atoms, 540 k-points): 58 s on 4 vCPUs (Intel Xeon).", "Together these used 12 vCPU-minutes."]}}